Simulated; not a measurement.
{"formula": "TaNi2Te3", "space_group": "P2_1/m", "property": "band gap", "method": {"name": "HSE06, without phonons or spin–orbit coupling, but for the values that name the coupling", "program": "dft", "known_error": "In our tests HSE06 closed several narrow gaps, of up to 0.3 eV, and an optical one of 0.75 eV. A zero can also be false where the real crystal has a lower symmetry."}, "notes": ["The calculation keeps the crystal's symmetry, so it could miss a gap that needs orbitals or charges to order, or atoms to pair."], "structure": {"cell": {"a": 7.618, "b": 3.699, "c": 10.232, "beta": 108.59}, "sites": [["Ni", "2e", 0.0393, 0.25, 0.4325], ["Ni", "2e", 0.5965, 0.25, 0.0918], ["Ta", "2e", 0.2092, 0.25, 0.6995], ["Te", "2e", 0.5779, 0.25, 0.8385], ["Te", "2e", 0.7222, 0.25, 0.4964], ["Te", "2e", 0.948, 0.25, 0.1682]], "relaxed_in": "r²SCAN+rVV10", "starting_structure": "a calculated one from the Materials Project"}, "values": {"band_gap_eV": 0.0, "band_gap_with_spin_orbit_eV": 0.0}, "ground_state": {"method": "r²SCAN+rVV10", "program": "dft", "energy_above_hull_meV_per_atom": 2, "band_gap_eV": 0.0, "band_gap_with_spin_orbit_eV": 0.0, "magnetic_order": "none"}, "notes_on_the_results": {"notes": ["When HSE06 is made self-consistent with spin–orbit coupling, there is still no gap."]}, "run_times": {"this_property": ["HSE06 single point with band energies (12 atoms, 70 k-points, bands at 8 k-points): 4.1 min on 16 vCPUs (AMD EPYC).", "HSE06 single point (12 atoms, 70 k-points): 2.2 min on 16 vCPUs (AMD EPYC).", "r²SCAN+SOC single point with band energies (12 atoms, 120 k-points, with a search for the band edges over many further k-points): 35 s on 16 vCPUs (AMD EPYC).", "HSE06+SOC single point with band energies (12 atoms, 70 k-points, bands at 3 k-points): 80 min on 32 vCPUs (AMD EPYC).", "r²SCAN single point (12 atoms, 36 k-points): 9 s on 4 vCPUs (AMD EPYC).", "r²SCAN single point (12 atoms, 320 k-points): 15 s on 16 vCPUs (AMD EPYC).", "r²SCAN single point with band energies (12 atoms, 160 k-points, bands at 252 k-points): 19 s on 16 vCPUs (AMD EPYC).", "Together these used 45 vCPU-hours."]}}